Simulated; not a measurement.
{"formula": "Zr6CoCu", "space_group": "I4/mmm", "property": "magnetic ordering temperature, exchange couplings and magnons", "method": {"name": "r²SCAN linear response, with a classical Monte Carlo", "program": "The DFT code and UppASD 6.0.2"}, "notes": ["The spins are turned slightly, with all the electrons free to relax, and the energy is mapped on E = −Σ J e·e over pairs of unit vectors, so a positive J favours parallel spins.", "The Curie–Weiss temperature is much rougher than an ordering temperature, and can have the wrong sign where couplings compete.", "A coupling's neighbours are the number of such pairs that an atom of its first site has, on average.", "The remaining notes are on the crystal's structure and ground state.", "r²SCAN puts the magnetic metals Cr, Fe and Co too low in energy beside many of their compounds, so one that has been made can seem unstable, most of all where that element is among its competing phases.", "r²SCAN can give a metal moments that are too large, or that the real one lacks, and can choose the wrong order."], "caution": "Some of these results are doubtful; see the notes after them.", "values": {"curie_temperature_K": 198, "mean_field_temperature_K": 250, "curie_weiss_temperature_K": 250, "model_keeps_the_order": true, "magnon_bandwidth_meV": 193, "spin_wave_stiffness_meV_Å2": 876, "exchange_stiffness_pJ_per_m": 2.4, "mean_spins_with_what_they_induce_μB": {"Co": 1.09}, "chief_couplings": [{"pair": "Co–Co", "distance_Å": 4.55, "neighbours": 4, "J_meV": 4.4}, {"pair": "Co–Co", "distance_Å": 6.44, "neighbours": 4, "J_meV": 9.8}, {"pair": "Co–Co", "distance_Å": 8.37, "neighbours": 8, "J_meV": 1.1}, {"pair": "Co–Co", "distance_Å": 9.11, "neighbours": 4, "J_meV": -1.5}, {"pair": "Co–Co", "distance_Å": 10.56, "neighbours": 16, "J_meV": 0.14}, {"pair": "Co–Co", "distance_Å": 12.88, "neighbours": 4, "J_meV": 1.1}]}, "structure": {"cell": {"a": 4.554, "c": 15.442}, "sites": [["Zr", "4e", 0, 0, 0.2497], ["Zr", "8g", 0, 0.5, 0.1071], ["Co", "2a", 0, 0, 0], ["Cu", "2b", 0, 0, 0.5]], "relaxed_in": "r²SCAN", "starting_structure": "a calculated one from the Alexandria database"}, "ground_state": {"method": "r²SCAN", "program": "dft", "energy_above_hull_meV_per_atom": 31, "magnetic_order": "ferromagnetic"}, "notes_on_the_results": {"notes": ["In this calculation it is a metal.", "All of one atom's couplings add up to: Co +64.6 meV. The model fades them out between 12 and 24 Å, and each sum is of the faded ones, though the chief couplings are given whole.", "In the model this order is stable against every small turn, so no spiral, canting or other order lies lower.", "Moments this small change their size as they turn, which the model leaves out, so the temperatures may be wrong by a factor of two or more.", "The magnons are from linear spin-wave theory without anisotropy. Their stiffness is the geometric mean of three principal values that run from 730 to 960 meV Å². The higher magnons would be broadened by the electrons' spin flips. The model holds these small moments at a fixed size, so its magnons may be far off.", "The response is on a k-mesh of 576 points, with a smearing of 0.1 eV.", "A metal's distant couplings converge slowly. In our test on 142 metals of up to 16 atoms, by the force theorem, a k-mesh 1.5 times as fine, with the couplings faded out by 36 Å, changed the mean-field temperature by a median 1%. It changed those stiffnesses and magnon speeds that we would give as values by a median 3%, and one in ten by over 14%, and it reversed the order's stability against small turns in 9 of the metals."]}, "run_times": {"this_property": ["r²SCAN single point (8 atoms, 100 k-points, spin-polarised, light settings): 9 s on 4 vCPUs (AMD EPYC).", "r²SCAN single point with exchange couplings (8 atoms, 576 k-points, spin-polarised): 5.2 min on 8 vCPUs (Intel Xeon).", "UppASD, classical Heisenberg Monte Carlo temperature scan with the model's ground state and spin waves (1 spin and 177 couplings per cell, supercells of some thousands of spins): 3.2 min on 2 vCPUs (Intel Xeon).", "Together these used 49 vCPU-minutes."]}}